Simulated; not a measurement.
{"formula": "Eu6UO12", "space_group": "R-3", "property": "effective masses", "method": {"name": "r²SCAN without spin–orbit coupling or phonons, as the bare bands' conductivity masses, averaged over each edge's carriers at 300 K", "program": "The DFT code and BoltzTraP2 26.3.1"}, "notes": ["A carrier's mass is the harmonic mean over directions.", "The distance to the next band is the least at one k-point, among the states within 0.1 eV of the edge.", "A density-of-states mass is that of one band with both spins which would hold as many carriers.", "The moments are held in their order, which a real crystal may have lost at 300 K. Another order, even of nearly the same energy, can halve or double a heavy mass.", "In reality an actinide's 5f bands are much changed by spin–orbit coupling and by correlation, which are left out, so the figures for any edge that is made of them are only a rough guide.", "Coordinates of k are in the reciprocal axes of the conventional cell.", "The remaining notes are on the crystal's structure and ground state.", "r²SCAN puts Eu's filled 4f levels too high, which narrows the gap of a compound of divalent Eu or closes it, and its volume can be 5% too small. It also binds trivalent Eu too weakly, by about 0.6 eV for each Eu atom beyond its usual error, in our test against measurement.", "Beside the open 4f shell of trivalent Ce, Eu or Yb, the gap in r²SCAN usually opens at the 4f levels, and was 4 to 8 times too narrow in our tests on five oxides.", "r²SCAN can choose the wrong magnetic order, or give one to a crystal that really has none."], "caution": "Some of these results are doubtful; see the notes after them.", "values": {"electron_mass_mₑ": 14, "electron_masses_by_direction_mₑ": {"in the ab plane": 14, "along c": 15}, "electron_density_of_states_mass_mₑ": 5.9, "effective_density_of_conduction_states_at_300_K_per_cm3": 3.6e+20, "conduction_bottom_at": "zone-boundary point k = (0, 1, 0.5)", "distance_to_the_next_conduction_band_of_its_spin_eV": 0.01, "distance_to_the_conduction_bottom_of_the_other_spin_eV": 1.02, "hole_mass_mₑ": 7.1, "hole_masses_by_direction_mₑ": {"in the ab plane": 6.5, "along c": 8.5}, "hole_density_of_states_mass_mₑ": 9.2, "effective_density_of_valence_states_at_300_K_per_cm3": 7e+20, "valence_top_at": "near k = (0.12, 0.4, 0.16)", "distance_to_the_next_valence_band_of_its_spin_eV": 0.0, "distance_to_the_valence_top_of_the_other_spin_eV": 1.15}, "structure": {"cell": {"a": 10.09, "c": 9.611}, "sites": [["Eu", "18f", 0.043, 0.2539, 0.6472], ["U", "3a", 0, 0, 0], ["O", "18f", 0.0317, 0.2235, 0.3998], ["O", "18f", 0.0412, 0.1955, 0.8907]], "relaxed_in": "r²SCAN", "starting_structure": "a guess, made by putting other elements into another crystal's structure, and relaxing or resizing it with learned potentials"}, "ground_state": {"method": "r²SCAN", "program": "dft", "energy_above_hull_meV_per_atom": 0, "magnetic_order": "ferromagnetic"}, "notes_on_the_results": {"notes": ["The gap of these bands, 0.30 eV, is well under HSE06's, 3.20, so their edges may be other states than the real ones, or have other shapes.", "The remaining notes are on the crystal's structure and ground state.", "Its Eu has a moment of about 6 μB, which marks it as trivalent, or nearly so. The real trivalent ion has no moment in its ground state, since its orbital moment, which is left out here, cancels its spin. r²SCAN also puts its one empty majority-spin 4f level at or just above the Fermi level, which closes any real gap or makes it far too narrow."], "on_the_method": {"known_error": "We have no test on magnets or on bands as narrow as its electrons' and holes', whose masses depend strongly on the functional, and whose real carriers often hop as small polarons."}}, "run_times": {"this_property": ["r²SCAN single point with band energies, 8 runs (19 atoms, 196 k-points, spin-polarised): from 32 s (bands at 1 k-point) to 1.9 min (bands at 250 k-points) on 16 vCPUs (Intel Xeon), summing to 10 min.", "BoltzTraP2, band interpolation and Boltzmann transport (19 atoms, 13 bands, 355 irreducible k-points): 5 s on 4 vCPUs (AMD EPYC).", "Together these used 2.7 vCPU-hours."]}}